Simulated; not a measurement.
{"formula": "Ba4MgAg3", "space_group": "Pmm2", "property": "orbital make-up of the electronic states", "method": {"name": "r²SCAN, with Löwdin's projections of the states", "program": "our DFT code", "known_error": "In our tests on 61 crystals, our DFT code and VASP agreed within 0.05 eV on a centre and 1 point on a share nine times in ten, but another choice of orbitals often changes a share by 10 to 60% of itself, and typically moves a centre by 0.1 eV, or by 0.3 for an early metal's d and 0.7 for a metal's p."}, "notes": ["Our DFT code projects the states on free atoms' orbitals, made orthogonal by Löwdin's method, and our own script averages over energy, so counts and shares are approximate.", "A shell's centre is the mean energy of the middle 80% of its filled states, over all its element's atoms, and its marks are the means around their 10% and 90% points. Its count includes its share of the bonds, so a formally empty shell has one too.", "Energies are from the Fermi level, and states are counted down to −12 eV, or −17 for Ba 5p. A shell may have gaps between its marks, so its centre is a mean and needn't be a level. Weight in a distant band can pull a mark far out, and the centre too.", "Densities of states are of both spins, and are converged to about 5%, except beside narrow peaks and in dips. Those at the Fermi level are averaged over about 0.1 eV, so beside a steep edge they take in its tail.", "The rest of the states lies in shells that aren't named, such as most elements' outer s, or in no orbital, as between the atoms. Most metals' empty p shells aren't projected on, so their neighbours' counts and shares take in part of that weight.", "The empty d shell of Ba is projected on for the shares, and not for the counts.", "The d shell of Ba is wide enough to take in part of the neighbours' states, so its weight at the Fermi level can be too high.", "These states are calculated without spin–orbit coupling, which would split Ba 5p."], "values": {"filled_shells": {"Ba 5p": {"electrons_per_atom": 6.0, "centre_eV": -14.49, "lower_mark_eV": -14.7, "upper_mark_eV": -14.3}, "Ag 4d": {"electrons_per_atom": 9.9, "centre_eV": -4.89, "lower_mark_eV": -5.3, "upper_mark_eV": -4.5}}, "states_at_the_fermi_level_per_eV_per_atom": 0.75, "mean_states_per_eV_per_atom_in_ranges_from_the_fermi_level": {"−1.5 to 0 eV": 0.44, "−0.3 to 0 eV": 0.77, "0 to 0.3 eV": 0.72, "0 to 1.5 eV": 1.26}, "shares_at_the_fermi_level_percent": {"Ba 5d": 65, "Ag 4d": 1, "the rest": 34}, "states_at_the_fermi_level_per_eV_per_atom_of_its_element": {"Ba 5d": 0.97, "Ag 4d": 0.025}}, "structure": {"cell": {"a": 4.802, "b": 4.987, "c": 12.849}, "sites": [["Ba", "1a", 0, 0, 0], ["Ba", "1b", 0, 0.5, 0.2633], ["Ba", "1c", 0.5, 0, 0.478], ["Ba", "1d", 0.5, 0.5, 0.7769], ["Mg", "1a", 0, 0, 0.687], ["Ag", "1b", 0, 0.5, 0.5686], ["Ag", "1c", 0.5, 0, 0.1941], ["Ag", "1d", 0.5, 0.5, 0.07]], "relaxed_in": "r²SCAN", "starting_structure": "a calculated one from the Alexandria database"}, "ground_state": {"method": "r²SCAN", "program": "our DFT code", "energy_above_hull_meV_per_atom": 28, "magnetic_order": "none"}, "notes_on_the_results": {"notes": ["Within 1.5 eV of the Fermi level the density of states, per eV and atom and averaged over about 0.1 eV, is highest (1.78) at +0.65 eV. Within 1.5 eV of the Fermi level it is lowest (0.082) at −1.25 eV."]}, "run_times": {"this_property": ["Our DFT code, r²SCAN single point with density of states, 2 runs (8 atoms, 168 k-points, 910-point k-mesh for the density of states): 42 to 51 s each on 16 vCPUs (AMD EPYC).", "Of these, the runs added for the analysis of the shells (methods run: r²SCAN) used 14 vCPU-minutes.", "Of these, the runs added for the analysis of the Fermi level (methods run: r²SCAN) used 11 vCPU-minutes.", "A calculation may also rest on runs that weren't added for it."]}}